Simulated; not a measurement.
{"formula": "YMgInGa", "space_group": "Pmmm", "property": "plasma frequency and Fermi velocity", "method": {"name": "r²SCAN", "program": "The DFT code and BoltzTraP2 26.3.1", "known_error": "In our tests on 28 metals, its plasma frequencies missed the measured ones by 13% in the median and were mostly too high, most of all in the magnets Fe and FeSn, at 1.7 and 2.6 times the measured."}, "notes": ["BoltzTraP2 interpolated the bands from 390 irreducible k-points. The sums over the Fermi surface are at 300 K, without spin–orbit coupling. The plasma frequency is Drude's, unscreened. All electrons are taken to have one mean free path λ, which isn't calculated. Correlations that make electrons heavier are left out."], "structure": {"cell": {"a": 4.346, "b": 4.447, "c": 4.577}, "sites": [["Y", "1a", 0, 0, 0], ["Mg", "1g", 0, 0.5, 0.5], ["In", "1d", 0.5, 0, 0.5], ["Ga", "1f", 0.5, 0.5, 0]], "relaxed_in": "r²SCAN", "starting_structure": "a calculated one from the Alexandria database"}, "values": {"plasma_frequency_eV": 5.28, "rms_fermi_velocity_1e5_m_per_s": 8.99, "resistivity_times_mean_free_path_1e-16_ohm_m2": 16.6, "lowest_plasma_frequency_eV": 5.2, "highest_plasma_frequency_eV": 5.36, "resistivity_times_mean_free_path_along_best_axis_1e-16_ohm_m2": 15.8, "resistivity_times_mean_free_path_along_worst_axis_1e-16_ohm_m2": 17.1}, "ground_state": {"method": "r²SCAN", "program": "dft", "energy_above_hull_meV_per_atom": 58, "magnetic_order": "none"}, "notes_on_the_results": {"notes": ["The plasma frequency is 5.36 eV along a, 5.29 along b and 5.20 along c, with a root mean square of 5.28. On their own k-mesh, these sums have 0.29 states per eV and atom at the Fermi level.", "The resistivity times λ is 15.8 × 10⁻¹⁶ Ω m² along a, 16.9 along c and 17.1 along b, with a harmonic mean of 16.6."]}, "run_times": {"this_property": ["r²SCAN single point with band energies, 3 runs (4 atoms, 490 k-points): from 11 s (bands at 150 k-points) to 14 s (bands at 320 k-points) on 4 vCPUs (AMD EPYC), summing to 39 s.", "BoltzTraP2, band interpolation and Boltzmann transport, 2 runs (4 atoms, 3 bands): 7 s (150 irreducible k-points) and 8 s (390 irreducible k-points) on 4 vCPUs (AMD EPYC).", "Together these used 3.6 vCPU-minutes."]}}